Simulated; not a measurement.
{"formula": "Ni3Pt4Al", "space_group": "I4/mmm", "property": "electric field gradients and quadrupole couplings", "method": {"name": "r²SCAN", "program": "our DFT code", "known_error": "These runs use our DFT code's usual PAW data, as the ground state did."}, "notes": ["The gradients are for atoms at rest. Vzz is the tensor's principal value of largest size. A coupling is the size of eQVzz/h, for the isotope's tabulated quadrupole moment Q (Stone, IAEA, INDC(NDS)-0833, 2021). A site's number counts its element's sites in the structure's order.", "Spin–orbit coupling is left out, which can move the gradients at and beside Pt. In our tests it moved some heavy elements' by next to nothing, and Bi's in Bi₂Se₃ by over half.", "We haven't compared a gradient at Pt with measurement, so the known error doesn't cover it.", "The gradients are those of the magnetic state, whose order, uneven filling of the orbitals or slight distortion can give a site a gradient or an asymmetry that the structure's symmetry forbids. Where it makes a site's atoms differ, the largest is given. An NQR line leaves out the hyperfine field of that order, which would split it.", "The remaining notes are on the crystal's structure and ground state.", "r²SCAN can give a metal moments that are too large, or that the real one lacks, and can choose the wrong order."], "caution": "Some of these results are doubtful; see the notes after them.", "structure": {"cell": {"a": 3.871, "c": 14.253}, "sites": [["Ni", "2a", 0, 0, 0], ["Ni", "4e", 0, 0, 0.2487], ["Pt", "8g", 0, 0.5, 0.1251], ["Al", "2b", 0, 0, 0.5]], "relaxed_in": "r²SCAN", "starting_structure": "a calculated one from the Alexandria database"}, "values": {"sites": {"Ni1": {"Vzz_1e21_V_per_m2": 1.3, "asymmetry": 0.0, "isotope": "61Ni", "quadrupole_coupling_size_MHz": 5.11, "highest_NQR_line_MHz": 2.55}, "Ni2": {"Vzz_1e21_V_per_m2": 4.63, "asymmetry": 0.0, "isotope": "61Ni", "quadrupole_coupling_size_MHz": 18.2, "highest_NQR_line_MHz": 9.08}, "Pt": {"Vzz_1e21_V_per_m2": 9.89, "asymmetry": 0.71, "Vzz_axis": "along c"}, "Al": {"Vzz_1e21_V_per_m2": -0.86, "asymmetry": 0.0, "isotope": "27Al", "quadrupole_coupling_size_MHz": 3.07, "highest_NQR_line_MHz": 0.92}}}, "ground_state": {"method": "r²SCAN", "program": "our DFT code", "energy_above_hull_meV_per_atom": 6, "magnetic_order": "ferromagnetic"}, "notes_on_the_results": {"notes": ["By Löwdin's projections in our DFT code, Pt's d orbitals hold 9.04 electrons, and dxy + dx²−y² − (dxz + dyz)/2 − dz² is −0.08, with z along the axis of Vzz. These counts move charge from anions to cations, so they compare only between sites with like neighbours, and to about 0.03 electron. A positive imbalance makes Vzz more positive, but uneven p orbitals, which aren't counted, often outweigh it.", "The gradient at Pt is what is left of large parts that cancel.", "The gradient at Ni1 and Ni2 is less sure than the known error says. In our repeats of gradients over 0.3 × 10²¹ V/m² that passed our other checks, our DFT code's and VASP's sizes differed by over a quarter at 17 of 48 sites of Ni, against 4% of the sites of most other elements.", "At Ni1, Ni2 and Al, a coarser mesh of k-points may change the gradient by up to a quarter, or by 0.04 × 10²¹ V/m² where it is small."]}, "run_times": {"this_property": ["Our DFT code, r²SCAN single point with electric field gradients (8 atoms, 3,888 k-points, spin-polarised): 76 s on 16 vCPUs (Intel Xeon).", "Our DFT code, r²SCAN single point with electric field gradients on a coarser k-mesh as a check (8 atoms, 1,728 k-points, spin-polarised): 1.7 min on 4 vCPUs (Intel Xeon).", "Our DFT code, r²SCAN single point (8 atoms, 800 k-points, spin-polarised): 76 s on 4 vCPUs (AMD EPYC).", "Together these used 32 vCPU-minutes."]}}